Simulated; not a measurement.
{"formula": "Cu3AsS4", "space_group": "Pmn2_1", "property": "point defect", "of": {"defect": "interstitial Cu"}, "method": {"name": "HSE06 supercell at one k-point, with the atoms held where r²SCAN left them after a search in PBEsol, and corrected for its size", "program": "VASP 6.6.1, with our DFT code for the band gap and the permittivities, our DFT code for the step to the valence-band top, and pydefect 0.10.1 for the correction", "known_error": "This sort of defect wasn't checked systematically, but donors' levels deeper than 0.1 eV were 0.3 eV from measured ones on average, and anion vacancies' 0.5 eV. Any check of this hybrid's levels against measurement, here or in the notes, used r²SCAN's step from the supercell's highest filled level to the valence-band top. None was repeated with the hybrid's own step, which is used here. That step is calculated in our DFT code, and is taken to be the same in VASP."}, "notes": ["Only its likeliest places were calculated, so a lower one may have been missed. Only the nearest neighbours are listed, so longer bonds may be left out.", "The remaining notes are on the crystal's structure and ground state.", "r²SCAN puts Cu's and Ag's filled d levels too high, so such a compound's gap is typically 0.6 to 1.1 eV too narrow, and can close."], "caution": "Some of these results are doubtful; see the notes after them.", "values": {"host_band_gap_eV": 0.94, "stable_charges": [1, -1], "transition_levels": [{"charges": "+1/-1", "above_valence_band_eV": 0.77, "below_conduction_band_eV": 0.17}]}, "structure": {"cell": {"a": 7.373, "b": 6.407, "c": 6.127}, "sites": [["Cu", "2a", 0, 0.1595, 0], ["Cu", "4b", 0.2494, 0.3285, 0.5047], ["As", "2a", 0, 0.83, 0.498], ["S", "2a", 0, 0.1575, 0.3719], ["S", "2a", 0, 0.8268, 0.8646], ["S", "4b", 0.2489, 0.6626, 0.3747]], "relaxed_in": "r²SCAN", "starting_structure": "a measured one from the Crystallography Open Database"}, "ground_state": {"method": "r²SCAN", "program": "our DFT code", "energy_above_hull_meV_per_atom": 24, "magnetic_order": "none"}, "notes_on_the_results": {"notes": ["Charges from +3 to −1 were calculated, in a supercell of 64 atoms whose images lie 11.5 Å apart. There, at one mean-value k-point, away from Γ, VASP relaxed ten defect structures with PBEsol, and then, with r²SCAN, the best at each charge that the defect held. A relaxation stops, often at its first step in the second functional, once it is predicted to gain under 4 meV more in the first or 8 meV in the second, and that gain is counted. One that runs out of steps may have up to 50 meV left. The size correction (after Kumagai and Oba) uses a static permittivity of 13.2 to 14.4 by axis, from our DFT code's perturbation theory with r²SCAN. That functional gives this crystal a direct gap of only 0.16 eV, so the permittivity is a rough one, from a coarse k-mesh that avoids the points of high symmetry.", "VASP then ran HSE06 on three of the defect's structures and on the perfect cell, with the atoms held. Those are the states that were stable in r²SCAN or might become so, and the hybrid hasn't tested any other charge. The valence-band top is the perfect cell's highest level, moved by HSE06's own step from its k-point to the true top, and the gap of 0.9 eV is HSE06's by our DFT code. The step from the perfect cell's highest filled level to the valence-band top is 0.22 eV, by two HSE06 runs in our DFT code on r²SCAN's structures: the perfect supercell at its one k-point, and the crystal's own cell on a k-mesh. Having only one k-point shifts that level, usually downwards through the exact exchange, and counting the step from it cancels that error.", "As the Fermi level rises through the gap, the defect's charge goes from +1 to −1. (+1/−1) lies 0.77 eV above the valence-band top and 0.17 eV below the conduction-band bottom. It takes more than one electron at once (negative U), and there the charge 0 lies 0.11 eV higher.", "Counting from the valence-band top, the study from r²SCAN's energies, in the same gap, has (+1/0) at 0.67 eV; (0/−1) at 0.76 eV.", "At a charge of +1, it has 4 S at 2.40 to 2.91 Å and 5 Cu at 2.52 to 2.80 Å. At a charge of −1, it has 3 S at 2.23 to 2.43 Å, 3 Cu at 2.53 to 2.70 Å and 1 As at 2.54 Å.", "Where Cu has a partly filled d or f shell, its levels are less sure, since its structures and spins are r²SCAN's, and a hybrid too can misplace such a shell. Not every starting structure settled in the search for a distortion that traps an electron at a charge of +1, so a lower state at a charge of 0 may have been missed.", "Another form of this crystal is 2 meV per atom lower, so this one may be unstable to a distortion that this supercell can't hold."]}, "run_times": {"this_property": ["Our DFT code, r²SCAN single point (16 atoms, 36 k-points): 14 s on 4 vCPUs (AMD EPYC).", "Our DFT code, HSE06 single point with band energies, 2 runs (16 atoms, 54 k-points): 2.5 min (bands at 2 k-points) and 2.8 min (bands at 4 k-points) on 16 vCPUs (AMD EPYC).", "Our DFT code, HSE06 single point (16 atoms, 54 k-points): 87 s on 16 vCPUs (AMD EPYC).", "Our DFT code, r²SCAN single point with band energies (16 atoms, 64 k-points, bands at 4 k-points): 14 s on 4 vCPUs (AMD EPYC).", "Our DFT code, r²SCAN DFPT permittivity and Born charges with their ground state (16 atoms, 36 k-points): 4.2 min on 16 vCPUs (AMD EPYC).", "Our DFT code, r²SCAN DFPT Γ-point phonons with their ground state (16 atoms, 36 k-points): 45 min on 16 vCPUs (AMD EPYC).", "pydefect, finite-size charge corrections, 12 runs: 2 to 3 s each on 4 vCPUs, summing to 30 s.", "Our DFT code, HSE06 single point of the perfect supercell for the step to the valence-band top (64 atoms, 1 k-point): 32 s on 16 vCPUs (Intel Xeon).", "Our DFT code, HSE06 single point with band edges for the step to the valence-band top (16 atoms, 64 k-points): 49 s on 16 vCPUs (Intel Xeon).", "Its runs, timed or not, include those on the perfect crystal, and the semilocal search for the defect's structures."]}}